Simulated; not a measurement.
{"formula": "KNaMnBr4", "space_group": "P2_1/m", "property": "altermagnetism and spin splitting", "method": {"name": "r²SCAN+U+rVV10 (U = 1.7 eV on Mn)", "program": "dft", "known_error": "Its classing of a given order agreed with a second analysis for all 137 antiferromagnets in our tests, so it is as sure as the calculated order and structure."}, "notes": ["These values belong to the calculated collinear order, which may well not be the real one, and another order would have others.", "In the calculated order, spins are opposed in all of the Mn–Mn pairs at 5.48 Å and in none at 6.32 Å. The real crystal's pattern can be another.", "The remaining notes are on the crystal's structure and ground state.", "In our tests on five chlorides and bromides, the gap in r²SCAN with a U was up to 1.5 eV too narrow.", "r²SCAN+U+rVV10 can choose the wrong magnetic order, or give one to a crystal that really has none."], "structure": {"cell": {"a": 7.1, "b": 7.355, "c": 8.654, "beta": 106.62}, "sites": [["K", "2e", 0.2274, 0.25, 0.0516], ["Na", "2e", 0.2225, 0.25, 0.5585], ["Mn", "2e", 0.7615, 0.25, 0.6747], ["Br", "2e", 0.5354, 0.25, 0.3977], ["Br", "2e", 0.5698, 0.25, 0.8742], ["Br", "4f", -0.0078, 0.4944, 0.271]], "relaxed_in": "r²SCAN+U+rVV10 (U = 1.7 eV on Mn)", "starting_structure": "a calculated one from the Alexandria database"}, "values": {"is_altermagnet": false, "largest_spin_moment_within_a_sphere_μB": 4.39}, "ground_state": {"method": "r²SCAN+U+rVV10", "program": "dft", "energy_above_hull_meV_per_atom": 64, "magnetic_order": "antiferromagnetic"}, "notes_on_the_results": {"notes": ["It isn't an altermagnet, since a translation takes one spin's atoms to the other's, which makes the two spins' bands the same at every k-point. None of the orders that were searched is one."]}}